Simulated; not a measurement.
{"formula": "SnO", "space_group": "P4/nmm", "property": "point defect", "of": {"defect": "F on O's site"}, "method": {"name": "HSE06 supercell at one k-point, with the atoms relaxed from where r²SCAN+rVV10 left them after a search in PBEsol, and corrected for its size, with r²SCAN+rVV10's changes of energy in a larger supercell of 100 atoms", "program": "VASP 6.6.1, with our DFT code for the band gap and the permittivities, our DFT code for the step to the valence-band top and the gap's change on relaxing, and pydefect 0.10.1 for the correction", "known_error": "Twenty donors' levels were 0.13 eV from measured ones on average, but the eight deeper than 0.1 eV were 0.3 off and the worst 1.2; those tests had no larger supercell, no relaxation in the hybrid and no host whose gap r²SCAN closes. Any check of this hybrid's levels against measurement, here or in the notes, used r²SCAN's step from the supercell's highest filled level to the valence-band top. None was repeated with the hybrid's own step, which is used here. That step is calculated in our DFT code, and is taken to be the same in VASP."}, "notes": ["Charges from +1 to −1 were calculated, in a supercell of 48 atoms whose images lie 9.7 Å apart. There, at one mean-value k-point, away from Γ, VASP relaxed nine defect structures with PBEsol, and then, with r²SCAN+rVV10, the best at each charge that the defect held. A relaxation stops, often at its first step in the second functional, once it is predicted to gain under 4 meV more in the first or 8 meV in the second, and that gain is counted. One that runs out of steps may have up to 50 meV left. The size correction (after Kumagai and Oba) uses a static permittivity of 12 to 22 by axis, from our DFT code's perturbation theory with r²SCAN. That functional gives this crystal next to no gap, so the permittivity is a rough one, from a coarse k-mesh that avoids the points of high symmetry.", "A shallow level's depth isn't the hybrid's own, since the model takes its mass and permittivity from the study in r²SCAN.", "The values leave out spin–orbit coupling."], "caution": "Some of these results are doubtful; see the notes after them.", "values": {"host_band_gap_eV": 0.34, "stable_charges": [1, 0], "further_charges_may_be_stable": true, "transition_levels": [{"charges": "+1/0", "above_valence_band_eV": 0.33, "below_conduction_band_eV": 0.01, "kind": "shallow donor"}]}, "structure": {"origin_choice": 2, "cell": {"a": 3.794, "c": 4.767}, "sites": [["Sn", "2c", 0.25, 0.25, 0.2403], ["O", "2a", 0.75, 0.25, 0]], "relaxed_in": "r²SCAN+rVV10", "starting_structure": "a measured one from the Crystallography Open Database"}, "ground_state": {"method": "r²SCAN+rVV10", "program": "our DFT code", "energy_above_hull_meV_per_atom": 39, "magnetic_order": "none"}, "notes_on_the_results": {"notes": ["VASP then relaxed the perfect cell and three of the defect's structures in HSE06, on the same lattice but without dispersion forces. The perfect cell's atoms moved by up to 0.01 Å, which gained 0.02 eV, and the defect's structures were given the same moves beforehand. The valence-band top is the perfect cell's highest level, moved by HSE06's own step from its k-point to the true top. The gap of 0.34 eV is HSE06's by our DFT code on r²SCAN's structure, plus the 0.07 eV by which relaxing widened it in the crystal's own cell. The step from the perfect cell's highest filled level to the valence-band top is 0.27 eV, by two HSE06 runs in our DFT code: the relaxed perfect supercell at its one k-point, and the crystal's own cell on a k-mesh, with its atoms given that part of the supercell's moves which keeps the crystal's symmetry. Having only one k-point shifts that level, usually downwards through the exact exchange, and counting the step from it cancels that error.", "With r²SCAN+rVV10, VASP also relaxed the states that are stable or nearly so in a larger supercell, of 100 atoms whose images lie 12.3 Å apart, and corrected them likewise. That changed their energies by 0.00 eV at +1. HSE06 wasn't run in that cell, and its energies at those charges are given the same changes.", "As the Fermi level rises through the gap, the defect's charge goes from +1 to 0. (+1/0) is shallow: no deeper state of its electron was found, and a hydrogen-like model with a calculated band mass of 0.28 free-electron masses binds it by roughly 0.011 eV. No negative state was found to be stable in the gap.", "At a charge of +1, it has 4 Sn at 2.36 Å and 4 O at 2.62 Å, where O had 4 Sn at 2.21 Å and 4 O at 2.68 Å.", "In HSE06 some of the charge is in a band at a charge of 0, so that state is left out.", "The defect's own relaxation in HSE06 gained 0.01 eV at +1 and 0.02 eV at −1.", "At a charge of −1 each of the search's usual starting structures that settled in PBEsol left the extra electrons in its conduction band, which lies too low, or just below it, in an orbital that reaches far from the defect. In the perfect supercell, the best of nine other k-points puts the lowest empty level 0.36 eV higher than the usual one does. So four distorted starting structures were relaxed again at that k-point, whose total energies can't be set against the usual one's. The lowest structure that kept those electrons localised was relaxed in r²SCAN+rVV10 at the usual k-point, and kept them there too. Their orbital's largest share, 23%, is on one Sn. In that structure two Sn have closed up from 3.79 to 3.18 Å apart, and have 23% and 22% of the orbital.", "These further numbers aren't settled. A state at a charge of 0 isn't counted, since some of the charge is in a band. If it is counted, then by HSE06's own states, at +1, 0 and −1, (+1/0) lies 0.75 eV inside the conduction band. The energy of so spread an electron depends on the cell. At its one k-point, the perfect crystal's lowest empty level lies 1.13 eV above the conduction-band bottom, and the electron gains up to 0.16 eV by exchange with itself.", "A DX centre isn't ruled out, since the search tried only a few distorted starting structures at a charge of −1. With so narrow a gap in r²SCAN the bands are far from parabolic, so the band mass is rough, and so is a shallow level's depth. Only the nearest neighbours are listed, so longer bonds may be left out.", "The remaining notes are on the crystal's structure and ground state.", "Only estimates put some other structures of this formula higher, so one may still be lower. They rest partly on a stored DFT result in our DFT code's r²SCAN+rVV10, and partly on structures that a learned potential relaxed, and DFT didn't.", "The ground state's bands, in r²SCAN+rVV10, touch or overlap only slightly, and that functional can close a real gap."]}, "run_times": {"this_property": ["Our DFT code, r²SCAN single point, 2 runs (4 atoms): 3 s (150 k-points) and 3 s (588 k-points) on 4 vCPUs (AMD EPYC).", "Our DFT code, r²SCAN single point with band energies, 3 runs (4 atoms): from 3 s (320 k-points, bands at 12 k-points) to 4 s (320 k-points, bands at 175 k-points) on 4 vCPUs (AMD EPYC), summing to 10 s.", "Our DFT code, r²SCAN single point with band energies (4 atoms, 320 k-points, bands at 899 k-points): 4 s on 16 vCPUs (AMD EPYC).", "Our DFT code, HSE06 single point with band energies (4 atoms, 216 k-points, bands at 1 k-point): 10 s on 16 vCPUs (AMD EPYC).", "Our DFT code, r²SCAN DFPT permittivity and Born charges with their ground state (4 atoms, 108 k-points): 29 s on 4 vCPUs (AMD EPYC).", "Our DFT code, r²SCAN DFPT Γ-point phonons with their ground state (4 atoms, 108 k-points): 23 s on 4 vCPUs (AMD EPYC).", "pydefect, finite-size charge corrections, 12 runs: 2 to 4 s each on 4 vCPUs, summing to 27 s.", "Our DFT code, HSE06 single point of the perfect supercell for the step to the valence-band top (48 atoms, 1 k-point): 35 s on 16 vCPUs (Intel Xeon).", "Our DFT code, HSE06 single point with band edges, on the relaxed atoms, for the step to the valence-band top (4 atoms, 294 k-points): 13 s on 16 vCPUs (Intel Xeon).", "Our DFT code, HSE06 single point with band edges for the step to the valence-band top (4 atoms, 294 k-points): 7 s on 16 vCPUs (Intel Xeon).", "Its runs, timed or not, include those on the perfect crystal, and the semilocal search for the defect's structures."]}}